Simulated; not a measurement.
{"formula": "CoAl", "space_group": "Pm-3m", "property": "core-level shift in X-ray photoemission", "of": {"line": "Co 2p", "reference": "CoTe₂, in space group 164"}, "method": {"name": "r²SCAN without spin–orbit coupling, with a core electron lifted to the Fermi level on one atom in a supercell of 32 atoms, and the valence electrons relaxed (ΔSCF). Our own script subtracts the reference crystal's result", "program": "VASP 6.6.1", "known_error": "Our only tests on magnets were ten lines of Fe, Co, Ni, NiO, Co₃Sn₂S₂, CuBi₂O₄ and VN (to which r²SCAN gives moments), of which divalent Cu's lay 1.5 eV below the measured one, and the others from 0.7 below to 0.4 above, while in ionic oxides without moments most lines were about 1 eV too high."}, "notes": ["A positive shift is a higher binding energy than the reference's. The initial-state part is from the level's depth in the ground state, and the screening part is positive where the hole is screened less well than in the reference. Satellites, vibrations and surfaces are left out.", "The level's depth is from the crystal's own cell, and the screening part from two runs of the supercell with the same settings, with the hole and without. There the hole's atom is a species of its own, and the others may have softer PAW files.", "The reference was calculated at its structure as relaxed in r²SCAN+rVV10.", "The remaining notes are on the crystal's structure and ground state.", "r²SCAN can give a metal moments that are too large, or that the real one lacks, and can choose the wrong order."], "caution": "The crystal's structure or ground state is in some doubt; see the notes after the results.", "values": {"binding_energy_from_the_fermi_level_eV": 778.29, "binding_energy_shift_eV": 0.23, "initial_state_part_eV": 0.34, "screening_part_eV": -0.11, "counted_from": "the Fermi level", "reference_counted_from": "the Fermi level"}, "structure": {"cell": {"a": 2.834}, "sites": [["Co", "1a", 0, 0, 0], ["Al", "1b", 0.5, 0.5, 0.5]], "relaxed_in": "r²SCAN", "starting_structure": "a calculated one from the Materials Project"}, "ground_state": {"method": "r²SCAN", "program": "our DFT code", "energy_above_hull_meV_per_atom": 0, "magnetic_order": "antiferromagnetic"}, "notes_on_the_results": {"notes": ["The spins were started in the crystal's antiferromagnetic order. The reference, CoTe₂, is calculated with no moments allowed, so any shift includes what the moments themselves do. The calculated moment on Co, if it is real, would split the line into a multiplet. That is left out, since the level is averaged over both spins, so a spectrum's tallest peak may lie elsewhere. The hole changes its atom's valence moment from 0.6 to 0.1 μB. A real line then has satellites, and this is the energy of its best screened part. With the hole, the moments of other atoms changed markedly, which they may have no time to do in photoemission, so the energy may be too low.", "The remaining notes are on the crystal's structure and ground state.", "In its magnetic order, a distortion strains the crystal by up to 1.7%, which is averaged out in the structure that is given."]}, "run_times": {"this_property": ["VASP, r²SCAN ground state with its core levels, 2 runs: 1.9 min (3 atoms, 3,600 k-points) and 2.1 min (4 atoms, 4,608 k-points, spin-polarised) on 16 vCPUs (AMD EPYC).", "VASP, r²SCAN ΔSCF core-level binding energy from a ground state and a core-hole run, 2 runs: 8.2 min (32 atoms, 75 k-points, spin-polarised) and 18 min (54 atoms, 25 k-points) on 16 vCPUs (AMD EPYC).", "Together these used 8.1 vCPU-hours.", "Its runs, timed or not, include those on its reference."]}}